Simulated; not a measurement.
{"formula": "Ba2MgIn3", "space_group": "Cm", "property": "plasma frequency and Fermi velocity", "method": {"name": "r²SCAN", "program": "The DFT code and BoltzTraP2 26.3.1", "known_error": "In our tests on 28 metals, its plasma frequencies missed the measured ones by 13% in the median and were mostly too high, most of all in the magnets Fe and FeSn, at 1.7 and 2.6 times the measured."}, "notes": ["BoltzTraP2 interpolated the bands from 323 irreducible k-points. The sums over the Fermi surface are at 300 K, without spin–orbit coupling. The plasma frequency is Drude's, unscreened. All electrons are taken to have one mean free path λ, which isn't calculated. Correlations that make electrons heavier are left out."], "structure": {"cell": {"a": 12.278, "b": 5.233, "c": 8.648, "beta": 134.42}, "sites": [["Ba", "2a", 0, 0, 0], ["Ba", "2a", 0.0985, 0, 0.6012], ["Mg", "2a", 0.3827, 0, 0.2087], ["In", "2a", 0.3909, 0, 0.579], ["In", "2a", 0.7094, 0, 0.3938], ["In", "2a", 0.7124, 0, 0.0242]], "relaxed_in": "r²SCAN", "starting_structure": "a calculated one from the Alexandria database"}, "values": {"plasma_frequency_eV": 2.61, "rms_fermi_velocity_1e5_m_per_s": 4.33, "resistivity_times_mean_free_path_1e-16_ohm_m2": 32.6, "lowest_plasma_frequency_eV": 2.28, "highest_plasma_frequency_eV": 3.02, "resistivity_times_mean_free_path_along_best_axis_1e-16_ohm_m2": 24.7, "resistivity_times_mean_free_path_along_worst_axis_1e-16_ohm_m2": 42.7}, "ground_state": {"method": "r²SCAN", "program": "dft", "energy_above_hull_meV_per_atom": 5, "magnetic_order": "none"}, "notes_on_the_results": {"notes": ["The plasma frequency is 3.02 eV along b, 2.48 at 5° from the normal to the ab plane and 2.28 at 5° from a, with a root mean square of 2.61. On their own k-mesh, these sums have 0.46 states per eV and atom at the Fermi level.", "The resistivity times λ is 24.7 × 10⁻¹⁶ Ω m² along b, 35.8 at 6° from the normal to the ab plane and 42.7 at 6° from a, with a harmonic mean of 32.6."]}, "run_times": {"this_property": ["r²SCAN single point with band energies, 3 runs (6 atoms, 256 k-points): from 12 s (bands at 106 k-points) to 22 s (bands at 320 k-points) on 16 vCPUs (AMD EPYC), summing to 51 s.", "BoltzTraP2, band interpolation and Boltzmann transport, 2 runs (6 atoms, 4 bands): 5 s (106 irreducible k-points) and 5 s (323 irreducible k-points) on 4 vCPUs (AMD EPYC).", "Together these used 14 vCPU-minutes."]}}